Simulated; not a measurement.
{"formula": "LiNi2P2", "space_group": "I4/mmm", "property": "shifts of the vibrations at Γ with pressure", "method": {"name": "harmonic modes at Γ, from force constants by perturbation theory in r²SCAN, in cells with 2% less and more volume, with the shape and atoms relaxed", "program": "The DFT code, with our own scripts for the modes and their slopes", "known_error": "In our only test on a metal, Sb, the slope was nearly twice the measured one, while in 14 insulators without moments, half of 62 measured slopes, all under 10 cm⁻¹ per GPa, were met within 0.4."}, "notes": ["A Grüneisen parameter is −d ln ν/d ln V, and a slope is that times the frequency over the bulk modulus, both at zero pressure and 0 K.", "In our tests, two codes' Grüneisen parameters differed by up to 0.15 for lines above 170 cm⁻¹, and mostly by up to 0.4 for those from 90 to 150, and none under 90 was compared. For a line near 90 cm⁻¹ that pressure softens fast, they were −5.9 and −4.4.", "In our tests on 20 non-magnetic metals in r²SCAN, 1.5 times the k-points along each axis changed the highest line's Grüneisen parameter by 3% or less in 18, and by 10 and 14% in the other two.", "The k-points can move a metal's low modes far: in our tests a denser mesh raised one by half in one metal, and made a large imaginary one real in another."], "caution": "Some of these results are doubtful; see the notes after them.", "structure": {"cell": {"a": 3.733, "c": 9.143}, "sites": [["Li", "2a", 0, 0, 0], ["Ni", "4d", 0, 0.5, 0.25], ["P", "4e", 0, 0, 0.3817]], "relaxed_in": "r²SCAN", "starting_structure": "a measured one from the Crystallography Open Database"}, "values": {"highest_mode_slope_cm-1_per_GPa": 8.2, "highest_mode_gruneisen_parameter": 2.17, "least_gruneisen_parameter_of_modes_from_50_cm-1": 1.2, "modes": [{"frequency_cm-1": 167, "symmetry": "B1g", "allowed_in": "Raman", "gruneisen_parameter": 1.2, "slope_cm-1_per_GPa": 1.5, "kinetic_energy_and_motion": "Ni 100%"}, {"frequency_cm-1": 171, "symmetry": "Eg", "allowed_in": "Raman", "gruneisen_parameter": 1.84, "slope_cm-1_per_GPa": 2.4, "kinetic_energy_and_motion": "Ni 72%, P 28%"}, {"frequency_cm-1": 226, "symmetry": "A2u", "allowed_in": "infrared", "gruneisen_parameter": 2.03, "slope_cm-1_per_GPa": 3.6, "kinetic_energy_and_motion": "Li 96%"}, {"frequency_cm-1": 227, "symmetry": "Eu", "allowed_in": "infrared", "gruneisen_parameter": 2.5, "slope_cm-1_per_GPa": 4.4, "kinetic_energy_and_motion": "Li 91%"}, {"frequency_cm-1": 334, "symmetry": "Eu", "allowed_in": "infrared", "gruneisen_parameter": 1.59, "slope_cm-1_per_GPa": 4.1, "kinetic_energy_and_motion": "P 66%, Ni 28%; stretches Ni–P"}, {"frequency_cm-1": 343, "symmetry": "Eg", "allowed_in": "Raman", "gruneisen_parameter": 1.47, "slope_cm-1_per_GPa": 3.9, "kinetic_energy_and_motion": "P 72%, Ni 28%; stretches Ni–P"}, {"frequency_cm-1": 343, "symmetry": "A2u", "allowed_in": "infrared", "gruneisen_parameter": 1.4, "slope_cm-1_per_GPa": 3.7, "kinetic_energy_and_motion": "P 65%, Ni 35%; stretches Ni–P"}, {"frequency_cm-1": 489, "symmetry": "A1g", "allowed_in": "Raman", "gruneisen_parameter": 2.17, "slope_cm-1_per_GPa": 8.2, "kinetic_energy_and_motion": "P 100%; stretches P–P and Ni–P"}], "bulk_modulus_GPa": 129, "percent_change_of_axes_for_1_percent_of_volume": {"a": 0.4, "c": 0.2}}, "ground_state": {"method": "r²SCAN", "program": "dft", "energy_above_hull_meV_per_atom": 0, "magnetic_order": "none"}, "notes_on_the_results": {"notes": ["If it's really a metal, free electrons largely hide the infrared lines.", "A separate calculation of its harmonic spectrum, by frozen waves, found no imaginary mode at its own wavevectors."]}, "run_times": {"this_property": ["r²SCAN relaxation in a fixed cell, 4 runs (5 atoms, 1,600 k-points): from 7 s (2 steps) to 13 s (3 steps) on 16 vCPUs (Intel Xeon), summing to 40 s.", "r²SCAN relaxation in a fixed cell (5 atoms, 1,600 k-points, 2 steps): 15 s on 4 vCPUs (Intel Xeon).", "r²SCAN DFPT Γ-point phonons with their ground state, 3 runs (5 atoms, 1,600 k-points): 3.3 to 3.4 min each on 16 vCPUs (Intel Xeon), summing to 10 min.", "Together these used 2.9 vCPU-hours."]}}